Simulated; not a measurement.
{"material": "amorphous SiO₂/largely crystalline HfO₂ with an oxide layer of B", "family": "dipole layers between amorphous silica and largely crystalline hafnia", "design": {"dopant": "B", "codopant": null, "share": 50}, "added_cations_1e14_per_cm2": {"B": 7.26}, "method": "Learned potentials made this structure. NEP89 quenched the two films, and PET-MAD relaxed them, and then, with every mass set to 25 u, melted the middle of the stack at 5000 K, held it at 3200 K for 4.5 ps, cooled it to 1400 K in 9 ps and then to 100 K, and relaxed it. r²SCAN at 500 eV (PAW, Γ point, dipole correction) then relaxed it for up to 12 steps, towards 0.12 eV/Å. Atoms tagged 0 stayed where the potentials put them, and those tagged 2 moved as one body. A threshold shift is the vacuum step of a blank, which is the same stack with a layer of HfO₂, less this stack's.", "check_against_measurements": "This method missed its check: for six elements, differences between mean shifts were 0.32 V off, where 0.25 was allowed and predicting no change gives 0.44. That supports a large change's direction, and not its size. The other quantities are unchecked. No measured shift was compared for B.", "limits": "There is no silicon channel, gate metal or fixed charge, and the layer was put at the interface by hand. The potentials have no explicit long-range electrostatics. PET-MAD's energies favour large dipoles more than r²SCAN's do, so it probably exaggerates differences between layers. The slab's free faces can set its gap.", "note": "This is one small glass. Its step scatters by about 0.8 V from glass to glass, so only the mean of many is a prediction. A state's shares are as the DFT code divides it among the atoms, and another division would give other shares.", "caution": "Some of these results are doubtful; see the notes after them.", "zero_of_the_shifts": "The blank only adds HfO₂ to HfO₂, which should shift nothing, yet its vacuum step lies 0.26 ± 0.05 V from that of the stack with no layer, for an unknown cause. So the zero of these shifts is unsure by about that much, and those from the blank were mostly more negative than the measured ones. This layer's mean shift is negative from the blank and positive from the stack with no layer, so the calculation doesn't show which way it moves a threshold.", "threshold_shift_of_all_cells_V": {"mean": -0.07, "standard_error": 0.08, "cells": 127, "mean_from_the_stack_with_no_layer": 0.189}, "r2SCAN": {"vacuum_step_hafnia_less_silica_eV": -2.033, "slab_gap_eV": 3.932, "highest_filled_state_shares": {"O": 0.96, "Si": 0.02, "Hf": 0.01, "B": 0.0}, "lowest_empty_state_shares": {"O": 0.4, "Si": 0.0, "Hf": 0.58, "B": 0.01}, "threshold_shift_V": 0.208, "largest_force_left_eV_per_angstrom": 0.091, "dopants": {"B": {"effective_coordination_number": 2.97, "oxygen_bond_angstrom": 1.368, "share_of_its_oxygens_on_Si": 0.32, "share_of_its_oxygens_on_Hf": 0.59}}, "Si_O_Si_bridges": 41, "oxygens_on_one_Si": 14, "O_O_bonds": 0}, "structure_from_the_learned_potentials": {"cell_angstrom": [10.5, 10.5, 29.0], "elements": "O Si O O O O O O Si Si O O O Si O O O Si O O Si O O O Si Si O Si Si Si Si O O O O O O Si Si O Si O Si O O O O O Si Si O O O Si O O O Si O O Si O Si O O Si Si O O O O O Hf O O O Hf O O O O O O O O O Hf O Hf O O O O O O O Hf O O O O O Hf O Hf O O O Hf O Hf Hf Hf O O O Hf O Hf Hf O O O Hf Hf O Hf O Hf O O Hf O O O Hf O Hf Hf Hf O Hf O O O O B B B O O O O B B B O B O O B O O O", "tags": "11000011000111110101000110110001100010001001010111000100100101010110100021211122221122221212212211122111121222221212111121122122212211111212211111111111111111111111", "positions_angstrom": [[9.492, 7.714, 17.758], [0.841, 1.028, 9.47], [7.84, 9.416, 5.877], [8.157, 5.403, 7.666], [1.144, 0.239, 6.124], [3.814, 4.537, 5.864], [7.274, 8.797, 10.249], [6.923, 0.911, 9.836], [5.002, 1.686, 6.399], [2.759, 5.348, 6.827], [5.724, 2.92, 5.653], [5.6, 1.136, 12.4], [4.875, 9.911, 10.379], [4.844, 10.245, 11.98], [5.88, 4.262, 12.532], [8.392, 6.92, 11.742], [7.448, 3.324, 9.175], [9.361, 5.63, 11.569], [1.737, 1.59, 8.246], [3.314, 10.289, 12.423], [8.158, 5.497, 6.039], [0.932, 2.723, 5.926], [3.029, 6.828, 6.245], [9.301, 5.044, 10.037], [1.13, 7.202, 13.029], [9.995, 9.21, 8.929], [9.833, 8.601, 10.404], [0.499, 1.954, 12.185], [6.322, 9.556, 6.443], [4.019, 7.942, 6.861], [8.679, 4.283, 8.716], [5.07, 5.491, 10.284], [0.329, 6.088, 12.148], [1.177, 5.092, 6.726], [6.14, 9.698, 8.061], [0.122, 8.522, 5.881], [1.425, 3.078, 12.838], [4.744, 5.787, 8.723], [5.435, 4.437, 6.108], [9.903, 0.354, 8.979], [4.865, 4.173, 11.27], [5.652, 0.36, 5.783], [0.051, 3.935, 6.504], [0.496, 2.164, 10.57], [9.838, 3.474, 7.898], [5.15, 2.907, 10.306], [8.956, 8.503, 7.917], [1.741, 10.416, 10.27], [1.872, 9.943, 11.815], [6.23, 2.274, 9.294], [4.578, 7.365, 8.298], [5.369, 8.294, 6.029], [9.338, 4.465, 5.55], [8.464, 8.486, 11.307], [8.583, 6.984, 5.638], [2.973, 9.179, 6.77], [0.854, 0.432, 12.61], [1.333, 9.26, 6.727], [5.412, 1.902, 7.944], [8.824, 4.424, 12.526], [9.041, 8.372, 6.295], [5.861, 9.249, 12.755], [1.845, 1.586, 6.626], [8.501, 9.572, 12.49], [5.596, 4.886, 7.67], [0.285, 5.141, 18.99], [6.308, 9.914, 9.626], [3.397, 1.702, 6.216], [1.66, 8.357, 12.029], [3.217, 5.222, 8.41], [0.969, 8.95, 8.284], [6.674, 5.241, 5.409], [6.47, 7.772, 23.164], [6.47, 10.45, 15.198], [10.427, 6.034, 23.538], [4.027, 2.177, 17.147], [7.09, 0.203, 13.347], [2.265, 7.258, 16.209], [2.369, 9.53, 23.585], [5.174, 9.521, 23.534], [2.687, 4.274, 21.761], [10.468, 4.285, 21.575], [1.234, 9.577, 15.562], [6.281, 2.026, 19.283], [2.369, 6.024, 23.579], [7.943, 0.775, 21.774], [6.469, 0.773, 23.161], [7.615, 9.526, 23.591], [2.214, 2.587, 18.145], [10.474, 0.776, 21.578], [9.0, 2.249, 19.936], [10.419, 2.537, 23.529], [2.693, 0.775, 21.77], [3.776, 9.678, 19.905], [5.224, 7.766, 21.576], [7.946, 7.779, 21.78], [9.446, 2.755, 18.094], [9.411, 8.947, 15.739], [4.043, 7.943, 17.874], [5.216, 4.271, 21.568], [2.363, 2.529, 23.58], [3.808, 2.563, 19.725], [4.776, 0.824, 18.752], [1.514, 9.076, 19.351], [5.668, 3.974, 19.396], [10.476, 7.791, 21.585], [2.662, 0.268, 18.213], [7.94, 4.281, 21.768], [3.807, 6.024, 22.051], [7.61, 2.526, 23.58], [9.058, 6.029, 22.064], [1.219, 4.278, 23.158], [5.303, 7.939, 19.48], [5.222, 0.768, 21.573], [6.24, 9.811, 19.276], [5.172, 6.017, 23.53], [10.414, 8.022, 19.512], [4.285, 9.34, 15.057], [3.255, 6.034, 17.842], [8.127, 5.987, 17.957], [5.168, 2.524, 23.527], [9.877, 4.83, 17.629], [6.804, 6.773, 19.159], [1.225, 7.779, 23.168], [1.22, 0.778, 23.163], [4.129, 6.123, 19.806], [3.809, 9.525, 22.057], [7.615, 6.022, 23.589], [9.053, 2.53, 22.055], [9.551, 6.019, 19.787], [10.425, 9.537, 23.549], [3.804, 2.525, 22.05], [0.833, 3.668, 19.286], [5.957, 3.722, 14.895], [2.408, 4.274, 17.145], [2.967, 9.213, 16.473], [4.891, 4.72, 17.756], [6.465, 4.274, 23.156], [7.87, 0.576, 19.425], [9.062, 9.53, 22.069], [2.694, 7.777, 21.773], [4.232, 3.753, 15.852], [3.299, 3.356, 14.188], [0.557, 1.936, 17.363], [2.356, 6.492, 13.873], [9.484, 2.108, 12.741], [2.73, 3.491, 12.968], [8.612, 3.136, 12.862], [2.572, 9.847, 19.232], [7.438, 2.691, 13.431], [7.896, 7.053, 16.262], [9.103, 9.481, 19.926], [3.363, 4.019, 11.86], [6.352, 3.59, 13.625], [5.307, 10.03, 15.71], [0.164, 8.852, 15.134], [4.93, 10.277, 17.019], [2.82, 6.514, 15.156], [1.38, 6.332, 18.878], [7.472, 4.153, 18.436], [8.895, 7.95, 16.489], [8.37, 1.154, 17.665], [3.877, 5.793, 15.633], [0.19, 7.916, 14.131]]}, "structure_after_r2SCAN": {"cell_angstrom": [10.5, 10.5, 29.0], "elements": "O Si O O O O O O Si Si O O O Si O O O Si O O Si O O O Si Si O Si Si Si Si O O O O O O Si Si O Si O Si O O O O O Si Si O O O Si O O O Si O O Si O Si O O Si Si O O O O O Hf O O O Hf O O O O O O O O O Hf O Hf O O O O O O O Hf O O O O O Hf O Hf O O O Hf O Hf Hf Hf O O O Hf O Hf Hf O O O Hf Hf O Hf O Hf O O Hf O O O Hf O Hf Hf Hf O Hf O O O O B B B O O O O B B B O B O O B O O O", "tags": "11000011000111110101000110110001100010001001010111000100100101010110100021211122221122221212212211122111121222221212111121122122212211111212211111111111111111111111", "positions_angstrom": [[9.094, 8.052, 17.505], [0.805, 1.074, 9.45], [7.84, 9.416, 5.877], [8.157, 5.403, 7.666], [1.144, 0.239, 6.124], [3.814, 4.537, 5.864], [7.196, 8.801, 10.248], [6.914, 0.921, 9.842], [5.002, 1.686, 6.399], [2.759, 5.348, 6.827], [5.724, 2.92, 5.653], [5.606, 1.167, 12.423], [4.834, 9.981, 10.374], [4.8, 10.312, 11.971], [5.757, 4.277, 12.556], [8.293, 6.953, 11.715], [7.448, 3.324, 9.175], [9.265, 5.672, 11.547], [1.737, 1.59, 8.246], [3.266, 10.415, 12.408], [8.158, 5.497, 6.039], [0.932, 2.723, 5.926], [3.029, 6.828, 6.245], [9.26, 5.046, 10.044], [0.968, 7.32, 12.93], [9.995, 9.21, 8.929], [9.78, 8.623, 10.407], [0.371, 2.064, 12.115], [6.322, 9.556, 6.443], [4.019, 7.942, 6.861], [8.679, 4.283, 8.716], [5.07, 5.501, 10.283], [0.237, 6.17, 12.056], [1.177, 5.092, 6.726], [6.14, 9.698, 8.061], [0.122, 8.522, 5.881], [1.271, 3.224, 12.744], [4.744, 5.787, 8.723], [5.435, 4.437, 6.108], [9.903, 0.354, 8.979], [4.812, 4.183, 11.242], [5.652, 0.36, 5.783], [0.051, 3.935, 6.504], [0.401, 2.231, 10.503], [9.838, 3.474, 7.898], [5.15, 2.911, 10.31], [8.956, 8.503, 7.917], [1.72, 10.498, 10.264], [1.819, 10.076, 11.812], [6.227, 2.281, 9.291], [4.578, 7.365, 8.298], [5.369, 8.294, 6.029], [9.338, 4.465, 5.55], [8.396, 8.518, 11.285], [8.583, 6.984, 5.638], [2.973, 9.179, 6.77], [0.79, 0.57, 12.585], [1.333, 9.26, 6.727], [5.412, 1.902, 7.944], [8.72, 4.514, 12.556], [9.041, 8.372, 6.295], [5.767, 9.276, 12.767], [1.845, 1.586, 6.626], [8.429, 9.607, 12.466], [5.596, 4.886, 7.67], [-0.125, 5.458, 18.747], [6.27, 9.942, 9.621], [3.397, 1.702, 6.216], [1.561, 8.502, 12.019], [3.217, 5.222, 8.41], [0.969, 8.95, 8.284], [6.674, 5.241, 5.409], [6.042, 8.085, 22.952], [6.253, 10.488, 15.225], [9.998, 6.346, 23.325], [3.661, 2.465, 17.025], [7.015, 0.166, 13.407], [1.979, 7.48, 16.025], [1.94, 9.842, 23.372], [4.745, 9.834, 23.321], [2.258, 4.587, 21.548], [10.039, 4.598, 21.362], [0.913, 9.767, 15.343], [5.881, 2.331, 19.111], [1.94, 6.336, 23.366], [7.514, 1.088, 21.561], [6.04, 1.085, 22.948], [7.186, 9.838, 23.378], [1.806, 2.892, 17.96], [10.045, 1.089, 21.365], [8.598, 2.557, 19.713], [9.99, 2.849, 23.316], [2.264, 1.087, 21.557], [3.341, 9.97, 19.706], [4.795, 8.079, 21.363], [7.517, 8.092, 21.567], [9.028, 3.072, 17.859], [9.067, 9.186, 15.411], [3.671, 8.233, 17.709], [4.788, 4.584, 21.356], [1.934, 2.841, 23.367], [3.383, 2.853, 19.57], [4.354, 1.134, 18.605], [1.094, 9.361, 19.113], [5.342, 4.276, 19.247], [10.047, 8.103, 21.372], [2.242, 0.581, 18.024], [7.511, 4.593, 21.555], [3.378, 6.336, 21.839], [7.181, 2.838, 23.367], [8.629, 6.342, 21.851], [0.791, 4.59, 22.945], [4.93, 8.252, 19.288], [4.794, 1.081, 21.36], [5.834, 10.115, 19.104], [4.743, 6.33, 23.317], [9.987, 8.328, 19.284], [4.029, 9.465, 14.948], [2.891, 6.306, 17.691], [7.728, 6.298, 17.71], [4.739, 2.837, 23.314], [9.484, 5.162, 17.378], [6.41, 7.058, 18.946], [0.796, 8.092, 22.955], [0.791, 1.091, 22.95], [3.72, 6.441, 19.636], [3.38, 9.838, 21.844], [7.186, 6.335, 23.376], [8.624, 2.842, 21.842], [9.13, 6.33, 19.541], [9.996, 9.85, 23.336], [3.375, 2.838, 21.837], [0.407, 3.987, 19.073], [5.787, 3.845, 14.932], [2.073, 4.562, 16.97], [2.639, 9.462, 16.293], [4.544, 4.995, 17.645], [6.036, 4.586, 22.944], [7.472, 0.891, 19.212], [8.633, 9.842, 21.856], [2.265, 8.09, 21.56], [3.997, 4.005, 15.753], [3.121, 3.592, 14.083], [0.155, 2.266, 17.144], [2.194, 6.615, 13.754], [9.346, 2.19, 12.654], [2.58, 3.63, 12.846], [8.499, 3.223, 12.876], [2.148, 10.143, 19.018], [7.367, 2.817, 13.55], [7.499, 7.369, 16.014], [8.689, 9.787, 19.714], [3.268, 4.039, 11.728], [6.241, 3.668, 13.675], [5.015, 10.183, 15.63], [-0.133, 9.019, 14.903], [4.512, 10.579, 16.861], [2.614, 6.723, 15.031], [0.976, 6.637, 18.659], [7.116, 4.451, 18.224], [8.516, 8.246, 16.222], [7.957, 1.464, 17.456], [3.675, 6.053, 15.557], [-0.042, 7.989, 14.005]]}, "notes_on_the_results": {"known_limit": "The melt's height was fixed by an assumed volume for each oxide, mostly near its crystal's, so the added thickness largely repeats that input, and says little about which volumes suit a glass. Also, the blank's own HfO₂ opens about two Si–O–Si bridges a cell, and leaves about four more oxygens on one Si, so a gain in bridges against the blank needn't mean that a layer makes any. "}, "run_times": ["melt and quench of 2 cells with the learned potential PET-MAD, 64 runs (164 atoms): 2,351 to 4,803 s each on 4 vCPUs (AMD EPYC, Intel Xeon).", "r²SCAN relaxation, 128 runs (164 atoms): 96 to 655 s each on 16 vCPUs (AMD EPYC, Intel Xeon).", "HSE06 single point, 4 runs (164 atoms): 414 to 902 s each on 16 vCPUs (AMD EPYC, Intel Xeon)."]}